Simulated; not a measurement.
{"formula": "BaMg(CO3)2", "space_group": "R-3", "property": "point defect", "of": {"defect": "interstitial O"}, "method": {"name": "r²SCAN supercell at one k-point, searched from several starting structures in PBEsol, corrected for its size, and set against HSE06's band edges", "program": "VASP 6.6.1, with our DFT code for the band edges and the permittivity, and pydefect 0.10.1 for the correction"}, "notes": ["Charges from 0 to −2 were calculated, in a supercell of 60 atoms whose images lie 9.5 Å apart. There, at one mean-value k-point, away from Γ, VASP relaxed nine defect structures with PBEsol, and then, with r²SCAN, the best at each charge that the defect held. A relaxation stops, often at its first step in the second functional, once it is predicted to gain under 4 meV more in the first or 8 meV in the second, and that gain is counted. One that runs out of steps may have up to 50 meV left. The size correction (after Kumagai and Oba) uses a static permittivity of 9.2 to 12.8 by axis.", "The remaining notes are on the crystal's structure and ground state.", "The gap in r²SCAN is typically 20 to 30% too narrow, by our tests."], "caution": "Some of these results are doubtful; see the notes after them.", "values": {"host_band_gap_eV": 6.25, "stable_charges": [0, -2], "further_charges_may_be_stable": true, "transition_levels": [{"charges": "0/-2", "above_valence_band_eV": 2.6, "below_conduction_band_eV": 3.65}], "formation_energy_with_fermi_level_at_valence_band_top_eV": {"0": 2.89, "-1": 5.5, "-2": 8.1}, "formation_energy_with_fermi_level_in_mid_gap_eV": 1.85, "growth_for_these_energies": {"favours_the_defect": "most", "chemical_potentials_from_elements_at_0_K_eV": {"O": -1.1}, "in_equilibrium_with": ["O₂ gas at 1000 K and 1 bar"]}, "opposite_growth": {"chemical_potentials_from_elements_at_0_K_eV": {"O": -2.55}, "in_equilibrium_with": ["elemental C", "solid MgCO₃ from the Materials Project", "solid MgO from the Materials Project"], "adds_to_formation_energy_eV": 1.45}, "capture_of_a_carrier": {"charge_before": 0, "captures": "electron", "zero_phonon_line_eV": 3.65, "relaxation_energy_eV": 4.16, "mean_phonon_energy_meV": null, "huang_rhys_factor": null, "classical_barrier_to_nonradiative_capture_eV": null, "emission_peak_if_radiative_eV": null, "emission_width_at_300_K_eV": null}}, "structure": {"cell": {"a": 5.031, "c": 16.669}, "sites": [["Ba", "3a", 0, 0, 0], ["Mg", "3b", 0, 0, 0.5], ["C", "6c", 0, 0, 0.2395], ["O", "18f", 0.0408, 0.4908, 0.9083]], "relaxed_in": "r²SCAN", "starting_structure": "a calculated one from the Alexandria database"}, "ground_state": {"method": "r²SCAN", "program": "our DFT code", "energy_above_hull_meV_per_atom": 2, "magnetic_order": "none"}, "notes_on_the_results": {"notes": ["Aligned by the mean electrostatic potential, HSE06's valence-band top lies 0.90 eV below r²SCAN's, and its conduction-band bottom 0.45 eV above r²SCAN's, whose gap is 4.90 eV with the supercell's settings. Unless it is said below, a deep level stays put while those edges move, so its depth changes by that edge's shift.", "The level (0/−2) takes more than one electron at once, but there the charge −1 lies 0.00 eV higher, so near that a negative U isn't shown.", "At a charge of −2, it has 1 C at 1.35 Å and 1 Mg at 2.08 Å. At a charge of 0, it has 1 C at 1.34 Å and 1 O at 1.44 Å, and 2 O atoms have moved 0.6 to 0.8 Å away from it.", "These energies put the crystal 2 meV per atom above its competing phases of other formulas, which is within the functional's error, so it is taken as level with them, which narrows the chemical potentials' range or fixes them. From its element at 0 K, whatever else that would form, it costs 1.10 eV less.", "At a charge of 0 the defect can capture an electron from the conduction-band bottom, which frees 3.65 eV. The atoms then rearrange, by 19.9 amu^½ Å in mass-weighted distance, and give 4.16 eV to phonons, which is more than that, so it gives off no light. Of that relaxation, 0.37 eV is the correction for the cell's size, mostly for the ions' polarisation beyond it. The motion and its forces are only those within the cell. An atom moves by 1.5 Å or more, so that distance is too long if a like site lies nearer. By the forces that set off that motion, the phonons' mean energy is 17 meV, and so the Huang–Rhys factor is 249. The two states' parabolas cross 0.02 eV up, which is the classical barrier to capture without light. Any error in HSE06's gap passes into these energies. This capture is at the level (0/−1), 2.61 eV above the valence-band top and 3.65 eV below the conduction-band bottom. That isn't among the levels above, since the state at a charge of −1 misses being stable by 0.00 eV where it comes nearest. In that state, with one unpaired electron and 89% of the atoms' spin on two O, it has 1 C at 1.37 Å. One pair of parabolas doesn't describe so long a move, so the phonons' energy, the Huang–Rhys factor and the barrier can't be trusted. The electron is taken from its band's edge, though by this method it first traps itself in this crystal, by 1.62 eV, which would lower the zero-phonon line by as much. In our tests in GaN, this method's emission peaks were 0.15 to 0.9 eV too low.", "No run was made at a positive charge, since the search stops where PBEsol shows no level of the defect's own for more holes, so such a state isn't ruled out.", "O₂ is taken as no richer than at 1000 K and 1 bar, and all else is at 0 K. With the Fermi level less than 2.20 eV below the conduction-band bottom its energy is below zero, so it would form until it had pushed the Fermi level back.", "Each charge's spin was chosen at a k-point that splits degenerate levels, and in PBEsol unless another came close there, so a higher one may be the true one. Only its likeliest places were calculated, so a lower one may have been missed. Only the nearest neighbours are listed, so longer bonds may be left out. HSE06 often makes so wide a gap too narrow, by a few tenths of an eV or, in the widest, by over 2 eV, so levels may lie further from one edge or both than is given, and one just inside the true gap may be missed. The edges' error also passes into the formation energies of charged states, and of those with a shallow or localised carrier.", "Another form of this crystal is 1 meV per atom lower, so this one may be unstable to a distortion that this supercell can't hold."], "on_the_method": {"known_error": "This sort of defect wasn't checked systematically, but donors' levels deeper than 0.1 eV were 0.4 eV from measured ones on average, and anion vacancies' 0.6 eV; formation energies were 0.5 eV off for Schottky and Frenkel pairs, nearly all in halides, and a like calculation of neutral oxygen vacancies was 0.8 eV off."}}, "run_times": {"this_property": ["Our DFT code, r²SCAN single point, 2 runs (10 atoms): 4 s (81 k-points) and 7 s (320 k-points) on 4 vCPUs (Intel Xeon).", "Our DFT code, HSE06 single point (10 atoms, 50 k-points): 8 s on 16 vCPUs (AMD EPYC).", "Our DFT code, r²SCAN single point with band energies (10 atoms, 196 k-points, bands at 4 k-points): 7 s on 4 vCPUs (Intel Xeon).", "Our DFT code, r²SCAN DFPT Γ-point phonons, permittivity and Born charges with their ground state (10 atoms, 81 k-points, further k-points of its own for the field's response): 10 s on 16 vCPUs (AMD EPYC).", "pydefect, finite-size charge corrections, 8 runs: 2 to 3 s each on 4 vCPUs (AMD EPYC), summing to 20 s.", "Its runs, timed or not, include those on the perfect crystal, and any on an element, but not those behind its hull of competing phases."]}}